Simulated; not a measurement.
{"formula": "Sc3AgAl3Sn2", "space_group": "P-62m", "property": "Mössbauer parameters", "of": {"nucleus": "119Sn"}, "method": {"name": "r²SCAN", "program": "dft", "known_error": "In our tests its isomer shifts missed 27 measured ones by 0.12 mm/s on average, and its splittings were typically a quarter off, and too large for tin(II)."}, "notes": ["The parameters are for atoms at rest. Velocities are for the γ ray of 23.87 keV. The splitting has the sign of eQVzz, for the excited level's tabulated quadrupole moment Q of −132 mb (Stone, IAEA, INDC(NDS)-0833, 2021).", "The isomer shift is against CaSnO₃ or SnO₂, from the density at the nucleus by a straight line that is fitted to the measured shifts of 27 sites. How well it ranks similar crystals hasn't been tested.", "Spin–orbit coupling is left out, which can move the gradients at and beside Sn. In our tests it moved some heavy elements' by next to nothing, and Bi's in Bi₂Se₃ by over half."], "structure": {"cell": {"a": 7.071, "c": 4.179}, "sites": [["Sc", "3f", 0.4015, 0, 0], ["Ag", "1a", 0, 0, 0], ["Al", "3g", 0.7671, 0, 0.5], ["Sn", "2d", "1/3", "2/3", 0.5]], "relaxed_in": "r²SCAN", "starting_structure": "a guess, made by putting other elements into a known structure and scaling its cell"}, "values": {"sites": {"Sn": {"isomer_shift_mm_per_s": 1.72, "quadrupole_splitting_mm_per_s": 0.86, "Vzz_1e21_V_per_m2": -10.4, "asymmetry": 0, "Vzz_axis": "along c"}}}, "ground_state": {"method": "r²SCAN", "program": "dft", "energy_above_hull_meV_per_atom": 68, "magnetic_order": "none"}, "notes_on_the_results": {"notes": ["By Löwdin's projections, Sn's valence shell holds 1.28 s and 3.21 p electrons, of which the p orbital along the axis of Vzz holds 1.21 electrons, and the two across it 1.00 each on average. These counts move charge from anions to cations, so they compare only between sites with like neighbours, and to about 0.03 electron. In our tests such counts followed large changes of a gradient, but not always those of about 10%. In a few test crystals an s electron was worth about +3.6 mm/s of shift, and a p electron −0.4."]}, "run_times": {"this_property": ["r²SCAN single point with electric field gradients (9 atoms, 2,880 k-points): 26 s on 16 vCPUs (Intel Xeon).", "r²SCAN single point with electric field gradients (9 atoms, 1,215 k-points): 26 s on 4 vCPUs (AMD EPYC).", "r²SCAN single point (9 atoms, 588 k-points): 20 s on 4 vCPUs (AMD EPYC).", "Together these used 10 vCPU-minutes."]}}